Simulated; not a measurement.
{"material": "amorphous Si₃₁Ge₁₂Te₅₇", "family": "selector and phase-change alloys", "design": {"base": "Te", "second": "Ge", "second_percent": 12, "third": "Si", "third_percent": 31, "fourth": null, "fourth_percent": 0}, "nominal_atomic_percent": {"Ge": 12.0, "Si": 31.0, "Te": 57.0}, "method": "One cell of this glass, which learned potentials quenched from the melt and DFT then relaxed. One cell's values scatter about the glass's. The melts were cooled under a load, which was chosen to bring six trial glasses near their measured densities. So fast a quench leaves more disorder than a real glass has, and the composition may really crystallise or unmix. VASP then calculated the cells in r²SCAN+rVV10 at one k-point, without spin. A cell counts as relaxed if no force is over 0.15 eV/Å. A learned potential proposes how the ions follow a strain or a field, and directions in which it slides are pinned. That can leave one cell's modulus a fifth too high. The moduli are Voigt's averages, an upper bound. Neighbours are counted within 0.4 Å of the sum of their covalent radii but not across four-membered rings, and their means are over the atoms. The mean bond length averages each kind of bond's median. The formation energy is from the elements' crystals and molecules, whose runs had their own cutoff and k-meshes, with no correction. The electrons' responses are plain r²SCAN's. The spectrum is of independent electrons on a finer mesh, with the empty bands raised by HSE06's shift. Tauc's line is fitted where α is 100,000 to 400,000 per cm. The index is at 1550 nm, from that spectrum alone. The index leaves out the defects' absorption, below the Tauc gap or under 0.25 eV in r²SCAN. A nearly gapless cell's index can be a fifth from the others'.", "check_against_measurements": {"summary": "Against measurements on chalcogenide films and glasses, this method's mean error, and its root-mean-square error in a change, were: density 3% low and 4% (32 cases, and 1 with no value); Young's modulus 14% low and 20% (32 cases); index 7% high and 11% (18 cases); dielectric constant κ 4% high and 24% (8 cases, and 2 with no value); Tauc gap 22% low and 29% (27 cases). Over amorphous materials of all sorts, they were 1% high and 2% for 50 bond lengths, and 1% high and 13% for 53 coordination numbers. Between like materials the Tauc gap did no better than predicting no change. There were too few cases to judge dielectric constant κ. No formation energy or thermal conductivity was compared.", "properties": {"density": {"bar": "met", "least_change_taken_as_resolved": "10%"}, "Young's modulus": {"bar": "missed, with an error in a change of 20%, against a bar of 13% and 44% for predicting no change", "least_change_taken_as_resolved": "22%"}, "refractive index": {"bar": "missed, with an error in a change of 11%, against a bar of 3.5% and 22% for predicting no change", "least_change_taken_as_resolved": "13%"}, "mean bond length": {"bar": "missed, with an error in a change of 2.7% among films, against a bar of 2% and 22% for predicting no change", "least_change_taken_as_resolved": "4%"}, "mean coordination number": {"bar": "missed, with an error in a change of 13% (15% among films), against a bar of 10% and 69% for predicting no change", "least_change_taken_as_resolved": "17%"}}, "failed": {"Tauc gap, between like materials": "an error in a change of 29%, against a bar of 9% and 24% for predicting no change"}}, "atoms_in_the_cell": {"Ge": 12, "Si": 31, "Te": 57}, "density_g_per_cm3": 4.471, "youngs_modulus_gpa": 21.705, "mean_coordination": 2.86, "mean_bond_length_angstrom": 2.559, "formation_energy_ev_per_atom": 0.046, "static_dielectric_constant": 12.471, "refractive_index": 3.273, "tauc_gap_ev": 0.96, "bulk_modulus_gpa": 15.059, "shear_modulus_gpa": 8.615, "electronic_dielectric_constant": 9.44, "hse06_gap_between_levels_at_gamma_ev": 0.911, "failures": [], "structure_from_the_learned_potential": {"cubic_cell_side_angstrom": 14.883, "positions_angstrom": {"Ge": [[8.72, 8.52, 8.391], [1.231, 10.325, 5.177], [13.299, 5.625, 12.393], [0.792, 8.364, 9.084], [1.065, 5.092, 7.317], [3.065, 12.042, 4.448], [1.339, 0.557, 0.368], [3.318, 7.439, 2.329], [3.265, 10.744, 10.936], [5.777, 6.147, 0.168], [8.937, 8.073, 12.244], [13.326, 10.515, 5.721]], "Si": [[12.959, 14.538, 2.908], [9.329, 4.774, 7.005], [12.215, 6.669, 8.738], [3.876, 14.242, 12.598], [8.177, 3.651, 8.754], [6.834, 12.493, 3.139], [13.214, 1.066, 12.122], [6.248, 13.982, 4.904], [7.078, 2.057, 5.748], [14.718, 13.139, 3.667], [12.667, 8.002, 12.422], [9.422, 14.666, 1.208], [5.307, 8.594, 3.025], [0.568, 7.642, 14.504], [9.873, 13.12, 12.301], [12.976, 1.578, 1.55], [13.115, 4.993, 1.411], [9.674, 10.432, 5.441], [13.784, 13.71, 12.67], [7.636, 5.303, 10.278], [0.539, 2.014, 8.303], [11.384, 2.465, 3.016], [1.973, 0.001, 11.28], [6.976, 12.621, 11.113], [11.901, 2.924, 9.052], [12.941, 4.795, 10.074], [12.278, 1.69, 14.166], [10.239, 6.953, 7.368], [3.405, 7.627, 6.189], [6.083, 4.97, 11.997], [12.234, 8.55, 10.163]], "Te": [[14.676, 9.411, 12.918], [2.645, 0.82, 8.945], [8.597, 10.65, 3.128], [2.507, 8.982, 0.456], [10.843, 8.329, 14.093], [13.283, 0.796, 8.787], [3.575, 5.668, 7.713], [14.222, 7.133, 7.035], [3.924, 0.76, 14.655], [4.724, 11.104, 2.446], [11.681, 4.312, 14.165], [4.673, 12.73, 6.406], [11.673, 3.839, 6.715], [13.744, 10.272, 9.133], [0.756, 1.787, 12.694], [5.29, 1.323, 4.12], [3.162, 8.069, 11.482], [13.846, 7.379, 1.575], [10.793, 8.131, 5.143], [9.092, 13.39, 9.925], [4.24, 3.678, 11.188], [5.761, 7.942, 5.362], [11.185, 13.026, 1.899], [10.007, 9.749, 10.331], [2.078, 14.163, 3.103], [2.722, 9.656, 7.588], [3.806, 5.064, 1.447], [12.151, 0.984, 4.913], [5.968, 0.035, 11.357], [9.825, 0.601, 13.639], [5.564, 7.474, 12.699], [8.45, 14.76, 5.866], [6.558, 7.239, 9.04], [1.685, 7.221, 4.329], [7.998, 4.299, 4.908], [0.573, 4.186, 9.779], [3.863, 11.839, 13.318], [7.034, 13.864, 1.044], [8.064, 11.613, 13.179], [9.05, 2.029, 2.249], [6.08, 2.519, 8.018], [0.154, 13.123, 14.773], [0.418, 13.001, 10.751], [7.832, 10.59, 7.113], [7.208, 7.823, 1.609], [0.634, 2.9, 5.954], [9.989, 5.838, 11.042], [9.74, 2.017, 9.905], [14.158, 10.827, 2.917], [7.322, 4.304, 14.118], [0.086, 12.789, 6.195], [5.732, 10.914, 9.83], [11.991, 11.91, 12.766], [0.868, 5.443, 13.307], [11.299, 12.227, 5.966], [0.008, 3.21, 1.692], [11.391, 4.974, 3.23]]}}, "structure_relaxed_by_dft": {"cubic_cell_side_angstrom": 14.96, "positions_angstrom": {"Ge": [[8.758, 8.574, 8.493], [1.062, 10.393, 5.313], [13.427, 5.626, 12.319], [0.774, 8.291, 9.06], [1.211, 4.902, 6.79], [3.01, 11.988, 4.534], [1.345, 0.643, 0.425], [3.297, 7.526, 2.336], [3.295, 10.831, 10.94], [5.782, 6.282, 0.134], [8.912, 8.432, 12.204], [13.302, 10.569, 5.946]], "Si": [[13.019, 14.648, 2.89], [9.444, 4.809, 7.078], [12.333, 6.732, 8.678], [3.863, 14.279, 12.766], [8.313, 3.685, 8.854], [6.836, 12.553, 3.184], [13.26, 1.062, 12.226], [6.243, 14.001, 4.989], [7.169, 2.039, 5.848], [14.728, 13.202, 3.711], [12.702, 7.983, 12.399], [9.502, 14.732, 1.283], [5.284, 8.706, 3.014], [0.5, 7.689, 14.514], [9.942, 13.295, 12.402], [12.973, 1.612, 1.544], [13.121, 4.989, 1.314], [9.638, 10.498, 5.538], [13.831, 13.83, 12.876], [7.682, 5.393, 10.281], [0.706, 1.892, 8.295], [11.41, 2.482, 3.036], [1.967, 14.935, 11.487], [6.992, 12.674, 11.206], [12.104, 2.933, 9.102], [13.175, 4.86, 9.97], [12.288, 1.684, 14.243], [10.286, 7.023, 7.433], [3.44, 7.618, 6.23], [6.129, 5.007, 11.992], [12.3, 8.586, 10.137]], "Te": [[14.688, 9.443, 12.891], [2.749, 0.724, 9.199], [8.612, 10.752, 3.177], [2.436, 9.026, 0.436], [10.859, 8.412, 14.049], [13.447, 0.804, 8.796], [3.683, 5.667, 7.743], [14.219, 7.203, 7.031], [3.949, 0.709, 14.829], [4.69, 11.22, 2.481], [11.747, 4.317, 14.125], [4.649, 12.747, 6.466], [11.743, 3.794, 6.76], [13.875, 10.328, 9.243], [0.739, 1.8, 12.852], [5.34, 1.316, 4.26], [3.146, 8.122, 11.459], [13.816, 7.389, 1.464], [10.824, 8.231, 5.222], [9.079, 13.575, 10.035], [4.312, 3.618, 11.283], [5.778, 7.889, 5.285], [11.24, 13.056, 1.982], [10.175, 9.957, 10.277], [2.075, 14.111, 3.188], [2.709, 9.649, 7.62], [3.88, 5.156, 1.472], [12.161, 0.971, 4.914], [5.931, 14.939, 11.456], [9.849, 0.659, 13.787], [5.55, 7.523, 12.677], [8.459, 14.763, 5.946], [6.562, 7.228, 8.946], [1.675, 7.319, 4.356], [8.113, 4.28, 4.996], [0.677, 4.252, 9.482], [3.883, 11.848, 13.386], [7.095, 13.945, 1.098], [8.173, 11.731, 13.272], [9.061, 2.014, 2.299], [6.214, 2.534, 8.132], [0.105, 13.262, 0.049], [0.386, 13.07, 10.968], [7.76, 10.589, 7.171], [7.181, 8.018, 1.524], [1.293, 2.228, 5.943], [9.934, 6.098, 11.116], [9.942, 2.19, 10.127], [14.145, 10.869, 3.031], [7.433, 4.536, 14.155], [14.943, 12.899, 6.263], [5.86, 10.831, 9.989], [12.036, 12.042, 12.867], [0.898, 5.512, 13.281], [11.264, 12.294, 6.09], [14.923, 3.217, 1.601], [11.403, 5.008, 3.153]]}}, "run_times": ["melt and quench on a learned NEP in LAMMPS, and an anneal on PET-MAD-S 1.6, 6 runs (100 atoms): 828 to 1,246 s each on 4 vCPUs (AMD EPYC).", "r²SCAN+rVV10 relaxation in VASP, 6 runs (100 atoms): 403 to 1,587 s each on 16 vCPUs (AMD EPYC, Intel Xeon).", "r²SCAN response to a field in VASP, with no result: 119 s on 16 vCPUs (AMD EPYC).", "r²SCAN+rVV10 elastic constants in VASP, 6 runs (100 atoms): 1,113 to 1,846 s each on 16 vCPUs (AMD EPYC).", "HSE06 levels in VASP, 4 runs (100 atoms): 196 to 239 s each on 16 vCPUs (AMD EPYC).", "r²SCAN optical spectrum in VASP, 4 runs (100 atoms): 483 to 744 s each on 16 vCPUs (AMD EPYC, Intel Xeon).", "r²SCAN response to a field in VASP, 3 runs (100 atoms): 2,399 to 2,707 s each on 16 vCPUs (AMD EPYC, Intel Xeon).", "r²SCAN+rVV10 force constants in VASP, 3 runs (100 atoms): 497 to 1,032 s each on 16 vCPUs (AMD EPYC)."]}